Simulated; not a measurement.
{"formula": "C10H12MnN6O2Se2", "space_group": "P2_1/c", "property": "magnetic ground state among collinear orders", "method": {"name": "r²SCAN+rVV10", "program": "dft", "known_error": "On insulators without a U in our tests, it told rightly whether a magnet has a net moment or is an antiferromagnet in 124 of 135, missed measured ordered moments by 0.4 μB on average, and gave an order to 9 of 22 that really have none. Its competing phases and elements may have used any of our builds. Put on one zero, their energies agreed within 0.13 meV per atom in nine of ten, but about one magnetic run in fifty ended in another state."}, "notes": ["The moments are spins alone, and a site's is that within a sphere whose radius is about 0.4 of its atom's shortest bond.", "Without a U, the gap in r²SCAN+rVV10 of a compound with moments on an open d shell can be several times too narrow."], "caution": "Some of these results are doubtful; see the notes after them.", "structure": {"cell": {"a": 9.109, "b": 9.346, "c": 10.525, "beta": 116.86}, "sites": [["Mn", "2a", 0, 0, 0], ["C", "4e", 0.0825, 0.1809, 0.4414], ["C", "4e", 0.2299, 0.2349, 0.6765], ["C", "4e", 0.253, 0.0088, 0.5869], ["C", "4e", 0.2945, 0.6482, 0.4414], ["C", "4e", 0.2989, 0.0995, 0.7027], ["O", "4e", 0.1406, 0.562, 0.7192], ["N", "4e", 0.1205, 0.2239, 0.0458], ["N", "4e", 0.1446, 0.0498, 0.456], ["N", "4e", 0.1872, 0.5912, 0.4542], ["H", "4e", -0.0058, 0.2142, 0.3353], ["H", "4e", 0.13, 0.5283, 0.8048], ["H", "4e", 0.2438, 0.6157, 0.7572], ["H", "4e", 0.2635, 0.1864, 0.2608], ["H", "4e", 0.3041, 0.598, 0.0978], ["H", "4e", 0.3868, 0.0671, 0.8087], ["Se", "4e", 0.4554, 0.7336, 0.4178]], "relaxed_in": "r²SCAN+rVV10", "starting_structure": "a measured one from the Crystallography Open Database"}, "values": {"magnetic_order": "antiferromagnetic", "kind_of_order_is_decided_in_this_method": false, "net_moment_μB_per_formula_unit": 0.0, "site_moments_μB": {"Mn": [4.19, -4.19]}, "list_of_orders": [{"order": "spins opposed in all of the Mn–Mn pairs at 7.04 Å and all at 9.11 Å", "energy_meV_per_magnetic_atom": -0.4}, {"order": "the ground state's order (spins opposed in all of the Mn–Mn pairs at 7.04 Å and none at 9.11 Å)", "energy_meV_per_magnetic_atom": -0.3}, {"order": "spins opposed in half of the Mn–Mn pairs at 7.04 Å and all at 9.11 Å", "energy_meV_per_magnetic_atom": -0.2}, {"order": "spins opposed in half of the Mn–Mn pairs at 7.04 Å and none at 9.11 Å", "energy_meV_per_magnetic_atom": -0.2}, {"order": "parallel spins", "energy_meV_per_magnetic_atom": 0}]}, "ground_state": {"method": "r²SCAN+rVV10", "program": "dft", "energy_above_hull_meV_per_atom": 227}, "notes_on_the_results": {"notes": ["By their coarse meshes of k-points, the list's energies can be several meV off.", "Its volume ends 5% smaller than in the measured structure from which it began. The calculation leaves out thermal and zero-point expansion.", "The magnetic order is undecided, since the lowest states are too close to rank with confidence. One of them has a net moment of 5.0 μB per formula unit, and the values are for another. Spins are opposed in all of the Mn–Mn pairs at 7.04 Å and in none at 9.11 Å. The spins form alternating (001) layers, 4.7 Å apart. With its spins parallel, the net moment is 5.00 μB per formula unit, which counts the spin outside the spheres too. The spins lie 7.0 Å or more apart and hardly couple, so they would be paramagnetic at all but the lowest temperatures.", "This is the lowest state found from six collinear starts. The list's distances and energies, per Mn, are from rougher runs with fewer k-points, on the structure relaxed from parallel spins. With the full k-points, and relaxed only where that promised a gain, this state lies 0.3 meV per Mn below parallel spins. Relaxing this order promised next to no gain, so its structure is the one to which the parallel start relaxed. The order that is lowest in the list has no final run to set against this one, so the pattern of the opposed spins is in doubt. In the rougher runs, an opposed order at −0.4 meV per Mn has a gap in r²SCAN+rVV10 that is 0.08 eV wider than parallel spins'. The list leaves out further states, from −0.1 up."]}}